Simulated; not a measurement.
{"formula": "Al2O3", "crystal": "Al2O3", "space_group": "R-3c", "property": "how much a point defect lowers the lattice thermal conductivity", "of": {"defect": "Er on Al's site", "site": "12c (0, 0, 0.1482)", "charge": 0, "unpaired_electrons": 0, "guest's_distance_from_that_site_in_r²SCAN_Å": 0.28, "masses_amu": {"Er": 167.3, "Al": 27.0}, "1e20_per_cm3_as_percent_of_the_atoms": 0.085}, "series": ["Defects on Al's site in Al2O3, at a charge of 0, as scatterers of heat", "Er on Al's site in Al2O3, at each charge, as a scatterer of heat", "Er on Al's site in different crystals, at a charge of 0, as a scatterer of heat"], "method": {"programs": "VASP 6.6.1 for the forces, phono3py 4.13 for three-phonon scattering and the Boltzmann equation, FourPhonon 1.3 for four-phonon scattering, and our own scripts for the sum over the three lowest branches, isotope scattering (by Tamura's formula), relaxations, force constants and T-matrix", "steps": ["The defect's spin and starting structure were taken from a separate search of ours in VASP, among several structures. By that search's energies in r²SCAN, set against HSE06's band edges, this is its stable charge for Fermi levels from 1.16 to 8.11 eV above the valence-band top, in a gap of 8.11 eV.", "It was relaxed in r²SCAN in supercells of 80 and 160 sites, and from r²SCAN's structure in HSE06 and in PBEsol in 80, each at that method's own lattice constants. Its distances and stretching constants are given for the large supercell in r²SCAN, and for the small one in the other two.", "In each of those, force constants were calculated for the guest and its first neighbours, and for any far-moved or spin-bearing atoms and their neighbours, by moves of ±0.02 Å, with symmetry used for equivalent atoms. In r²SCAN's small supercell that was done for the nearest 11 atoms, out to about the second neighbours, and every method takes the outer ones' part from there. HSE06 and PBEsol take the change from the small supercell to the large one from r²SCAN. Further out, to about 8 Å, the change in the force constants comes from the defect's strain and the pure crystal's third-order constants.", "Each phonon's rate of scattering is the T-matrix's, which holds to all orders for one defect in an endless crystal (after Mingo and others, 2010). It's averaged over the defect's orientations, multiplied by the concentration, and added to the phonon's other rates. A rate that is given for a frequency is a weighted mean over the phonons within about 12% of it, each scaled to it as the fourth power (or within about 20% and as the square, for the pure crystal's). So near a sharp resonance it can be far from the rate at that very frequency. Mass and bonds interfere, so their separate parts don't add up to the whole. A resonance here is a frequency at which one scattering channel's phase shift rises through an odd multiple of π/2, where that channel scatters as strongly as it can. It may be sharp or very broad, and is counted only if the shift goes on by at least 0.1π before it falls back. The shifts are found with the crystal's spectrum smoothed over about 0.2% of its highest frequency, so a resonance that needs a sharper feature of that spectrum, such as a flat band's edge, isn't counted. In 200 tests on coarser grids of frequencies and wavevectors, 96% gave the same result within 3%. In the others the lowest resonance moved by up to 60%, or was found on only one grid.", "The pure crystal was relaxed in each method, at 0 K and with no thermal expansion. HSE06's was relaxed in r²SCAN with the hybrid's change in the forces and stress added, as found in a supercell of 80 atoms.", "Its harmonic force constants come from moving each atom by ±0.02 Å, in r²SCAN in a supercell of 160 atoms. HSE06's and PBEsol's are those, plus the method's own difference from r²SCAN in 80 atoms. Each supercell has one k-point, away from Γ, and a cutoff of 420 eV. The dipoles' long-range part has VASP's Born charges in PBEsol, and the electronic permittivity in r²SCAN from our DFT code. It's multiplied by 1.01 in HSE06 and 0.92 in PBEsol, as fitted to their distant force constants.", "Its third- and fourth-order constants were fitted to the forces in small, randomly shaken supercells, in r²SCAN and in PBEsol. HSE06 has no fit of its own. It takes r²SCAN's, with the third order multiplied by 0.99, the ratio of the two methods' cubic forces in one shaken supercell.", "The conductivity is the lattice's alone, with three-phonon, four-phonon and natural isotope scattering, and is a mean over directions unless one is named. Relaxation times were summed over a mesh of 2,535 wavevectors, except in the three lowest branches, which our own script summed over 6,000 distinct ones that crowd towards Γ. There the three- and four-phonon rates are interpolated, with the three-phonon ones near Γ calculated on meshes two and four times as fine. For longer waves than were calculated, both are taken to fall as the square of the frequency. What the full solution of the Boltzmann equation adds to the relaxation times' result was taken from a mesh of 441 wavevectors, and the tunnelling between branches was added."], "known_error": "This method missed our pass mark against measurements at 300 K. For 11 impurities that give few free carriers, r²SCAN's added thermal resistivity is typically off by a factor of 1.6, either way, where the mark was 1.5. The worst three are off by 2.5 to 3, and the conductivity itself typically by 22%. Of 21 pairs of their samples that differ clearly, 15 are in the right order. A twelfth impurity gave no result. No oxide is in that check. The change in the force constants is cut off beyond the nearest atoms, in every method alike. Against r²SCAN's own forces for a frozen sound wave, on ten dopants, that put the bonds' part of the scattering off by about 10% in the middle of the acoustic band, and by a typical factor of 1.5 (2.7 at worst) at the lowest frequencies tested, either way. Against published calculations of 12 defects, r²SCAN's added resistivity is within 40% for nine. For three shallow dopants it's about two to four times smaller than theirs, which we haven't explained."}, "results": {"r²SCAN": {"mean_conductivity_at_300_K_W_per_m_K": {"pure": 38.8, "1e17 per cm³": 38.8, "1e18 per cm³": 38.4, "1e19 per cm³": 35.7, "1e20 per cm³": 26.1, "1e21 per cm³": 11.6}, "defects_per_cm3_that_lower_it_by": {"a tenth": 1.3e+19, "half": 2.7e+20}, "with_1e20_defects_per_cm3": {"fall_at_300_K_percent": 33, "added_thermal_resistivity_at_300_K_m_K_per_kW": 13, "conductivity_at_300_K_with_part_of_the_scattering_W_per_m_K": {"the change of mass alone": 28.1, "the change of the bonds alone": 31.5}, "other_conductivities_W_per_m_K": {"across c, at 300 K": {"pure": 38.9, "with_defects": 26.3}, "along c, at 300 K": {"pure": 38.7, "with_defects": 25.5}, "at 200 K": {"pure": 76.0, "with_defects": 40.0}, "at 400 K": {"pure": 26.5, "with_defects": 19.8}, "at 600 K": {"pure": 16.7, "with_defects": 13.8}, "with boundaries that limit free paths to 20 nm, at 300 K": {"pure": 13.3, "with_defects": 10.9}, "with boundaries that limit free paths to 100 nm, at 300 K": {"pure": 22.5, "with_defects": 16.1}, "with boundaries that limit free paths to 1000 nm, at 300 K": {"pure": 32.2, "with_defects": 21.0}}, "below_which_half_of_the_heat_is_carried_by_relaxation_times_at_300_K": {"frequency_THz": {"pure": 5.1}, "free_path_nm": {"pure": 53}}, "mean_scattering_rates_of_phonons_at_300_K_per_ns": {"2 THz": {"by_the_defects": 5.6, "by_their_mass_alone": 3.1, "by_their_bonds_alone": 0.51, "in_the_pure_crystal": 33}, "3 THz": {"by_the_defects": 330, "by_their_mass_alone": 41, "by_their_bonds_alone": 3.1, "in_the_pure_crystal": 75}, "4 THz": {"by_the_defects": 370, "by_their_mass_alone": 490, "by_their_bonds_alone": 13, "in_the_pure_crystal": 130}, "6 THz": {"by_the_defects": 90, "by_their_mass_alone": 96, "by_their_bonds_alone": 140, "in_the_pure_crystal": 260}, "8 THz": {"by_the_defects": 110, "by_their_mass_alone": 72, "by_their_bonds_alone": 120, "in_the_pure_crystal": 360}, "12 THz": {"by_the_defects": 160, "by_their_mass_alone": 43, "by_their_bonds_alone": 140, "in_the_pure_crystal": 350}}}, "lowest_resonance": {"frequency_THz": 3.0}, "the_guest's_neighbours": [{"to": "3 O", "distance_Å": 2.05, "stretching_constant_eV_per_Å2": 15.6}, {"to": "3 O", "distance_Å": 2.26, "stretching_constant_eV_per_Å2": 3.9}], "Al's_neighbours_in_the_pure_crystal": [{"to": "3 O", "distance_Å": 1.85, "stretching_constant_eV_per_Å2": 6.7}, {"to": "3 O", "distance_Å": 1.97, "stretching_constant_eV_per_Å2": 1.5}], "principal_stiffnesses_against_moving_that_atom_alone_eV_per_Å2": {"Er": [18.4, 33.2, 33.2], "Al in the pure crystal": [20.3, 23.0, 23.0]}}, "HSE06": {"mean_conductivity_at_300_K_W_per_m_K": {"pure": 36.7, "1e17 per cm³": 36.6, "1e18 per cm³": 36.3, "1e19 per cm³": 33.8, "1e20 per cm³": 24.9, "1e21 per cm³": 11.3}, "defects_per_cm3_that_lower_it_by": {"a tenth": 1.4e+19, "half": 2.9e+20}, "with_1e20_defects_per_cm3": {"fall_at_300_K_percent": 32, "added_thermal_resistivity_at_300_K_m_K_per_kW": 13, "conductivity_at_300_K_with_part_of_the_scattering_W_per_m_K": {"the change of mass alone": 26.8, "the change of the bonds alone": 30.0}, "other_conductivities_W_per_m_K": {"across c, at 300 K": {"pure": 36.7, "with_defects": 25.2}, "along c, at 300 K": {"pure": 36.6, "with_defects": 24.5}, "at 200 K": {"pure": 71.3, "with_defects": 38.3}, "at 400 K": {"pure": 25.2, "with_defects": 19.0}, "at 600 K": {"pure": 15.9, "with_defects": 13.2}, "with boundaries that limit free paths to 20 nm, at 300 K": {"pure": 12.9, "with_defects": 10.6}, "with boundaries that limit free paths to 100 nm, at 300 K": {"pure": 21.5, "with_defects": 15.5}, "with boundaries that limit free paths to 1000 nm, at 300 K": {"pure": 30.5, "with_defects": 20.2}}, "below_which_half_of_the_heat_is_carried_by_relaxation_times_at_300_K": {"frequency_THz": {"pure": 5.1}, "free_path_nm": {"pure": 51}}, "mean_scattering_rates_of_phonons_at_300_K_per_ns": {"2 THz": {"by_the_defects": 5.8, "by_their_mass_alone": 3.3, "by_their_bonds_alone": 0.54, "in_the_pure_crystal": 35}, "3 THz": {"by_the_defects": 330, "by_their_mass_alone": 45, "by_their_bonds_alone": 3.3, "in_the_pure_crystal": 80}, "4 THz": {"by_the_defects": 350, "by_their_mass_alone": 490, "by_their_bonds_alone": 14, "in_the_pure_crystal": 140}, "6 THz": {"by_the_defects": 91, "by_their_mass_alone": 91, "by_their_bonds_alone": 140, "in_the_pure_crystal": 280}, "8 THz": {"by_the_defects": 110, "by_their_mass_alone": 70, "by_their_bonds_alone": 120, "in_the_pure_crystal": 380}, "12 THz": {"by_the_defects": 160, "by_their_mass_alone": 42, "by_their_bonds_alone": 140, "in_the_pure_crystal": 380}}}, "lowest_resonance": {"frequency_THz": 3.0}, "the_guest's_neighbours": [{"to": "3 O", "distance_Å": 2.04, "stretching_constant_eV_per_Å2": 16.1}, {"to": "3 O", "distance_Å": 2.25, "stretching_constant_eV_per_Å2": 4.0}], "Al's_neighbours_in_the_pure_crystal": [{"to": "3 O", "distance_Å": 1.85, "stretching_constant_eV_per_Å2": 6.4}, {"to": "3 O", "distance_Å": 1.97, "stretching_constant_eV_per_Å2": 1.4}], "principal_stiffnesses_against_moving_that_atom_alone_eV_per_Å2": {"Er": [19.1, 33.3, 33.3], "Al in the pure crystal": [19.9, 22.7, 22.7]}}, "PBEsol": {"mean_conductivity_at_300_K_W_per_m_K": {"pure": 35.9, "1e17 per cm³": 35.9, "1e18 per cm³": 35.5, "1e19 per cm³": 33.1, "1e20 per cm³": 24.4, "1e21 per cm³": 11.0}, "defects_per_cm3_that_lower_it_by": {"a tenth": 1.4e+19, "half": 2.9e+20}, "with_1e20_defects_per_cm3": {"fall_at_300_K_percent": 32, "added_thermal_resistivity_at_300_K_m_K_per_kW": 13, "conductivity_at_300_K_with_part_of_the_scattering_W_per_m_K": {"the change of mass alone": 26.2, "the change of the bonds alone": 29.3}, "other_conductivities_W_per_m_K": {"across c, at 300 K": {"pure": 36.1, "with_defects": 24.8}, "along c, at 300 K": {"pure": 35.5, "with_defects": 23.7}, "at 200 K": {"pure": 69.5, "with_defects": 37.4}, "at 400 K": {"pure": 24.7, "with_defects": 18.6}, "at 600 K": {"pure": 15.6, "with_defects": 12.9}, "with boundaries that limit free paths to 20 nm, at 300 K": {"pure": 12.7, "with_defects": 10.5}, "with boundaries that limit free paths to 100 nm, at 300 K": {"pure": 21.2, "with_defects": 15.4}, "with boundaries that limit free paths to 1000 nm, at 300 K": {"pure": 29.9, "with_defects": 19.9}}, "below_which_half_of_the_heat_is_carried_by_relaxation_times_at_300_K": {"frequency_THz": {"pure": 5.0}, "free_path_nm": {"pure": 49}}, "mean_scattering_rates_of_phonons_at_300_K_per_ns": {"2 THz": {"by_the_defects": 7.1, "by_their_mass_alone": 3.7, "by_their_bonds_alone": 0.57, "in_the_pure_crystal": 36}, "3 THz": {"by_the_defects": 360, "by_their_mass_alone": 55, "by_their_bonds_alone": 3.6, "in_the_pure_crystal": 81}, "4 THz": {"by_the_defects": 280, "by_their_mass_alone": 500, "by_their_bonds_alone": 17, "in_the_pure_crystal": 140}, "6 THz": {"by_the_defects": 88, "by_their_mass_alone": 83, "by_their_bonds_alone": 140, "in_the_pure_crystal": 280}, "8 THz": {"by_the_defects": 110, "by_their_mass_alone": 67, "by_their_bonds_alone": 120, "in_the_pure_crystal": 360}, "12 THz": {"by_the_defects": 140, "by_their_mass_alone": 39, "by_their_bonds_alone": 130, "in_the_pure_crystal": 380}}}, "lowest_resonance": {"frequency_THz": 2.9}, "the_guest's_neighbours": [{"to": "3 O", "distance_Å": 2.05, "stretching_constant_eV_per_Å2": 15.4}, {"to": "3 O", "distance_Å": 2.26, "stretching_constant_eV_per_Å2": 3.7}], "Al's_neighbours_in_the_pure_crystal": [{"to": "3 O", "distance_Å": 1.86, "stretching_constant_eV_per_Å2": 6.4}, {"to": "3 O", "distance_Å": 1.97, "stretching_constant_eV_per_Å2": 1.6}], "principal_stiffnesses_against_moving_that_atom_alone_eV_per_Å2": {"Er": [17.7, 31.7, 31.7], "Al in the pure crystal": [19.0, 21.7, 21.7]}}}, "agreement": "At 300 K, 1e20 of these defects per cm³ lower the mean conductivity by 33% in r²SCAN, 32% in HSE06 and 32% in PBEsol. So the methods agree closely on the added resistivity, whose largest value is 1.04 times the smallest. Beside that of the Al that it replaces, the guest's mean stiffness is 28% higher in r²SCAN, 31% higher in HSE06 and 30% higher in PBEsol. In every method the change of mass alone scatters more than that of the bonds. The lowest resonance is at 3.0 THz in r²SCAN, 3.0 THz in HSE06 and 2.9 THz in PBEsol.", "structure": {"host": {"cell_in_Å": {"r²SCAN": {"a": 4.754, "c": 12.98}, "HSE06": {"a": 4.751, "c": 12.973}, "PBEsol": {"a": 4.773, "c": 13.008}}, "sites_in_r²SCAN": [["Al", "12c", 0.0, 0.0, 0.1482], ["O", "18e", 0.3063, 0.0, 0.25]], "starting_structure": "a measured one from the Crystallography Open Database"}, "the_guest's_place_in_r²SCAN_as_fractions_of_the_cell": [0.0, 0.0, 0.126], "nearby_atoms_in_r²SCAN_in_Å_from_the_guest_with_x_along_a_and_y_in_the_plane_of_a_and_b": [["Er", 0.0, 0.0, 0.0], ["O", 1.08, 1.64, -0.59], ["O", -1.95, 0.11, -0.59], ["O", 0.88, -1.75, -0.59], ["O", 1.52, 0.05, 1.67], ["O", -0.8, 1.29, 1.67], ["O", -0.72, -1.34, 1.67], ["Al", 0.0, 0.0, 2.9], ["Al", -2.44, 1.39, 0.79], ["Al", 0.02, -2.81, 0.79], ["Al", 2.42, 1.42, 0.79], ["O", -0.9, -1.36, -2.66], ["O", -0.72, 1.46, -2.66], ["O", 1.63, -0.1, -2.66], ["O", -1.64, 2.62, -0.55], ["O", 3.09, 0.11, -0.55], ["O", -1.45, -2.73, -0.55]]}, "notes": {"on all the methods": ["These values are for this defect alone, spread at random, with no clusters or precipitates. The higher concentrations may be far more than the crystal can dissolve.", "The 4f electrons of Er are held in the core, as many as Er³⁺ has.", "Spin–orbit coupling is left out.", "In r²SCAN, the added resistivity at 1e20 per cm³ changes by 0.35% without the finest mesh of wavevectors, by relaxation times, and by 0.25% if the second neighbours' own force constants come from the strain alone.", "One of the pure crystal's shear moduli can be found from its long waves in two ways, which elasticity requires to agree. As speeds of sound, they differ by 7% in r²SCAN, probably from errors in the supercell's most distant force constants. ", "The pure crystal's own force constants and scattering rates were calculated once beforehand, in 304 core-hours, which the runs below leave out."]}, "run_times": ["r²SCAN relaxation in VASP, 2 runs (80 to 160 atoms): 399 to 583 s each on 16 vCPUs (AMD EPYC).", "r²SCAN force constants in VASP, 3 runs (80 to 160 atoms): 1,053 to 9,539 s each on 16 vCPUs (AMD EPYC, Intel Xeon).", "the change in the force constants, and the supercell's stability, 4 runs: 2 to 3 s each on 4 vCPUs (AMD EPYC, Intel Xeon).", "the T-matrix, and the Boltzmann equation in phono3py, 3 runs: 186 to 299 s each on 16 vCPUs (AMD EPYC, Intel Xeon).", "the scattering's phase shifts, for any resonances, 3 runs: 60 to 86 s each on 16 vCPUs (AMD EPYC, Intel Xeon).", "HSE06 relaxation in VASP (80 atoms): 3,070 s on 16 vCPUs (AMD EPYC).", "HSE06 force constants in VASP (80 atoms): 14,482 s on 16 vCPUs (AMD EPYC).", "PBEsol relaxation in VASP (80 atoms): 77 s on 16 vCPUs (Intel Xeon).", "PBEsol force constants in VASP (80 atoms): 515 s on 16 vCPUs (AMD EPYC)."]}